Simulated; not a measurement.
{"formula": "RbTl2RuF8", "space_group": "P2/m", "property": "Mössbauer parameters", "of": {"nucleus": "99Ru"}, "method": {"name": "r²SCAN", "program": "dft", "known_error": "In our tests its isomer shifts missed 11 measured ones by 0.06 mm/s on average, of a range of 1.9."}, "notes": ["The parameters are for atoms at rest. Velocities are for the γ ray of 89.4 keV. The coupling is eQVzz, for the excited level's tabulated quadrupole moment Q of +231 mb (Stone, IAEA, INDC(NDS)-0833, 2021).", "The hyperfine field rests on the calculated magnetic order, leaves out its orbital and dipolar parts, which can be as large, and isn't given as a value. In our tests on two oxides, with parallel spins, it was 0.9 and 2.9 times the measured one.", "The isomer shift is against Ru metal, from the density at the nucleus by a straight line that is fitted to the measured shifts of 11 sites. Four of those are complex ions, which we calculated in salts of our own choice. We haven't compared this nucleus's calculated couplings with measured ones.", "Spin–orbit coupling is left out, which can move the gradients at and beside Tl. In our tests it moved some heavy elements' by next to nothing, and Bi's in Bi₂Se₃ by over half.", "The gradients are those of the magnetic state, whose order, uneven filling of the orbitals or slight distortion can give a site a gradient or an asymmetry that the structure's symmetry forbids.", "The gradient at Ru depends on how its open d shell is filled, which spin–orbit coupling, left out here, can change. In our tests on four salts of Fe with nearly degenerate d orbitals, the splittings were mostly 1.6 to 3 times too large.", "The remaining notes are on the crystal's structure and ground state.", "The magnetic orders were compared without spin–orbit coupling, which is strong on Ru, and can change which is lowest.", "r²SCAN can choose the wrong magnetic order, or give one to a crystal that really has none."], "caution": "The crystal's structure or ground state is in some doubt; see the notes after the results.", "structure": {"cell": {"a": 4.713, "b": 8.047, "c": 6.44, "beta": 96.2}, "sites": [["Rb", "1a", 0, 0, 0], ["Tl", "2l", 0.5, 0.2401, 0.5], ["Ru", "1b", 0, 0.5, 0], ["F", "2m", 0.4836, 0, 0.7283], ["F", "2n", 0.352, 0.5, 0.1617], ["F", "4o", 0.1119, 0.3317, 0.8232]], "relaxed_in": "r²SCAN", "starting_structure": "a calculated one from the Alexandria database"}, "values": {"sites": {"Ru": {"isomer_shift_mm_per_s": 0.03, "quadrupole_coupling_mm_per_s": -0.32, "Vzz_1e21_V_per_m2": -4.19, "asymmetry": 0.69, "Vzz_axis": "towards a neighbouring F", "contact_hyperfine_field_T": null}}}, "ground_state": {"method": "r²SCAN", "program": "dft", "energy_above_hull_meV_per_atom": 89, "magnetic_order": "antiferromagnetic"}, "notes_on_the_results": {"notes": ["At Ru the calculation gives a contact hyperfine field of size 54.2 T.", "By Löwdin's projections, Ru's d orbitals hold 5.60 electrons, and dxy + dx²−y² − (dxz + dyz)/2 − dz² is −0.02, with z along the axis of Vzz. These counts move charge from anions to cations, so they compare only between sites with like neighbours, and to about 0.03 electron. A positive imbalance makes Vzz more positive, but uneven p orbitals, which aren't counted, often outweigh it.", "The remaining notes are on the crystal's structure and ground state.", "Without a U, the gap in r²SCAN of a compound with moments on an open d shell can be several times too narrow."]}, "run_times": {"this_property": ["r²SCAN single point with electric field gradients (24 atoms, 90 k-points, spin-polarised): 24 s on 16 vCPUs (Intel Xeon).", "r²SCAN single point (24 atoms, 90 k-points, spin-polarised): 16 s on 16 vCPUs (AMD EPYC).", "Together these used 11 vCPU-minutes."]}}